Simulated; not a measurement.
{"formula": "Sc2Ni4Zn3", "space_group": "Cmce", "property": "plasma frequency and Fermi velocity", "method": {"name": "r²SCAN", "program": "The DFT code and BoltzTraP2 26.3.1", "known_error": "In our tests on 28 metals, its plasma frequencies missed the measured ones by 13% in the median and were mostly too high, most of all in the magnets Fe and FeSn, at 1.7 and 2.6 times the measured."}, "notes": ["BoltzTraP2 interpolated the bands from 2620 irreducible k-points. The sums over the Fermi surface are at 300 K, without spin–orbit coupling. The plasma frequency is Drude's, unscreened. All electrons are taken to have one mean free path λ, which isn't calculated. Correlations that make electrons heavier are left out."], "values": {"plasma_frequency_eV": 2.91, "rms_fermi_velocity_1e5_m_per_s": 2.95, "resistivity_times_mean_free_path_1e-16_ohm_m2": 18.7, "lowest_plasma_frequency_eV": 2.12, "highest_plasma_frequency_eV": 3.43, "resistivity_times_mean_free_path_along_best_axis_1e-16_ohm_m2": 14.2, "resistivity_times_mean_free_path_along_worst_axis_1e-16_ohm_m2": 30.5}, "structure": {"cell": {"a": 5.088, "b": 14.697, "c": 6.73}, "sites": [["Sc", "8f", 0, 0.1032, 0.4097], ["Ni", "8e", 0.25, 0.4276, 0.25], ["Ni", "8f", 0, 0.1653, 0.0171], ["Zn", "4a", 0, 0, 0], ["Zn", "8e", 0.25, 0.2631, 0.25]], "relaxed_in": "r²SCAN", "starting_structure": "a calculated one from the Alexandria database"}, "ground_state": {"method": "r²SCAN", "program": "dft", "energy_above_hull_meV_per_atom": 53, "magnetic_order": "none"}, "notes_on_the_results": {"notes": ["The plasma frequency is 3.43 eV along b, 3.03 along c and 2.12 along a, with a root mean square of 2.91. On their own k-mesh, these sums have 0.52 states per eV and atom at the Fermi level.", "The resistivity times λ is 14.2 × 10⁻¹⁶ Ω m² along b, 17.5 along c and 30.5 along a, with a harmonic mean of 18.7."]}, "run_times": {"this_property": ["r²SCAN single point with band energies, 13 runs (18 atoms, 200 k-points): from 22 s (bands at 70 k-points) to 98 s (bands at 320 k-points) on 16 vCPUs, summing to 8.8 min.", "BoltzTraP2, band interpolation and Boltzmann transport, 5 runs (18 atoms, 9 bands): from 3 s (70 irreducible k-points) to 35 s (2,620 irreducible k-points) on 4 vCPUs, summing to 51 s.", "Together these used 2.4 vCPU-hours."]}}